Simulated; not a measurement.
{"formula": "La2I5", "space_group": "P2_1/m", "property": "magnetic ground state among collinear orders", "method": {"name": "r²SCAN+rVV10", "program": "dft", "known_error": "On insulators without a U in our tests, it told rightly whether a magnet has a net moment or is an antiferromagnet in 124 of 135, missed measured ordered moments by 0.4 μB on average, and gave an order to 9 of 22 that really have none. Its competing phases and elements may have used one too. Put on one zero, their energies agreed within 0.13 meV per atom in nine of ten, but about one magnetic run in fifty ended in another state."}, "notes": ["The moments are spins alone, and a site's is that within a sphere whose radius is about 0.4 of its atom's shortest bond.", "A label such as La1 counts that element's sites, in the structure's order.", "The values with spin–orbit coupling rest on a further run, with no atom moved and the spins started along c. All the others leave it out."], "caution": "Some of these results are doubtful; see the notes after them.", "values": {"magnetic_order": "antiferromagnetic", "kind_of_order_is_decided_in_this_method": false, "net_moment_μB_per_formula_unit": 0.0, "site_moments_μB": {"La1": [0.2, -0.2], "La2": [0.18, -0.18]}, "with_spin_orbit": {"sizes_of_spin_moments_μB": {"La": 0.19}}, "without_it_on_the_same_k_points": {"sizes_of_spin_moments_μB": {"La": 0.19}}, "list_of_orders": [{"order": "the ground state's order (spins opposed in none of the La1–La1 pairs at 5.31 Å, all of the La2–La2 pairs at 5.35 Å and all of the La1–La2 pairs at 6.73 Å)", "energy_meV_per_magnetic_atom": -0.5}, {"order": "spins opposed in none of the La1–La1 pairs at 5.31 Å, none of the La2–La2 pairs at 5.35 Å and all of the La1–La2 pairs at 6.73 Å", "energy_meV_per_magnetic_atom": -0.4}, {"order": "spins opposed in all of the La1–La1 pairs at 5.31 Å, all of the La2–La2 pairs at 5.35 Å and all of the La1–La2 pairs at 6.73 Å", "energy_meV_per_magnetic_atom": -0.4}, {"order": "parallel spins", "energy_meV_per_magnetic_atom": 0}]}, "structure": {"cell": {"a": 8.665, "b": 4.431, "c": 14.588, "beta": 90.15}, "sites": [["La", "2e", 0.0797, 0.25, 0.3416], ["La", "2e", 0.5867, 0.25, 0.8415], ["I", "2e", 0.1424, 0.25, 0.1193], ["I", "2e", 0.1632, 0.25, 0.7264], ["I", "2e", 0.4535, 0.25, 0.321], ["I", "2e", 0.6498, 0.25, 0.0711], ["I", "2e", 0.8053, 0.25, 0.5085]], "relaxed_in": "r²SCAN+rVV10", "starting_structure": "a measured one from the Crystallography Open Database"}, "ground_state": {"method": "r²SCAN+rVV10", "program": "dft", "energy_above_hull_meV_per_atom": 0}, "notes_on_the_results": {"notes": ["By their coarse meshes of k-points, the list's energies can be several meV off.", "The magnetic order is undecided, since the lowest states are too close to rank with confidence. One of them has a net moment of 1.0 μB per formula unit, and the values are for another. Spins are parallel out to 5.31 Å, and opposed in all of the La2–La2 pairs at 5.35 Å and in all of the La1–La2 pairs at 6.73 Å. The spins form (102) layers 2.8 Å apart, two up and two down.", "This is the lowest state found from 20 collinear starts. The list's distances and energies, per La, are from rougher runs with fewer k-points, on the structure relaxed from parallel spins. With the full k-points, and relaxed only where that promised a gain, this state lies 0.5 meV per La below parallel spins. Relaxing this order promised next to no gain, so its structure is the one to which the parallel start relaxed. The gap depends on the order: in r²SCAN+rVV10 and on the same k-points, another state, with a net moment of 1.0 μB per formula unit, has a gap that is 0.19 eV narrower. The list leaves out further states, from −0.3 up.", "In r²SCAN+rVV10, a gap as narrow as this crystal's is often half the real one, or less."]}}